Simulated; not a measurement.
{"material": "amorphous La₇₆Ba₁₈Hf₆ oxide", "nominal_atomic_percent": {"Ba": 7.38, "Hf": 2.46, "La": 31.15, "O": 59.02}, "how_its_cells_were_made": "The learned potential PET-MAD-S 1.6 cooled 6 melts of about 100 atoms (starting temperature 3800 to 4000 K) at 84 to 87 K/ps, with its pressure corrected to DFT's, to 45% of their starting temperature, and then to 300 K in a few ps. VASP, in r²SCAN+rVV10 without spin, then relaxed each glass's atoms and volume at 0 K. Springs kept the hot anions from pairing. So fast a quench leaves more disorder than a real glass has, and the composition may really crystallise or unmix.", "cell": "Number 6 of 6. One cell's values scatter about the glass's.", "atoms_in_the_cell": {"Ba": 7, "Hf": 3, "La": 30, "O": 58}, "structure": {"method": "A learned potential's quench, last relaxed in r²SCAN+rVV10 by our DFT code.", "cubic_cell_side_angstrom": 12.081, "positions_angstrom": {"Ba": [[10.58, 10.81, 3.59], [10.05, 3.17, 1.79], [6.31, 4.59, 0.8], [1.72, 11.33, 9.68], [0.87, 0.71, 1.3], [6.74, 6.92, 9.29], [6.64, 7.97, 1.08]], "Hf": [[9.72, 6.64, 0.56], [4.55, 0.97, 3.6], [8.85, 6.57, 3.66]], "La": [[1.01, 4.38, 0.25], [2.57, 5.99, 6.7], [9.15, 4.17, 10.27], [6.35, 10.2, 4.02], [8.58, 9.29, 6.78], [8.05, 1.23, 4.37], [3.09, 7.7, 10.1], [10.42, 0.93, 10.64], [4.12, 1.43, 6.79], [2.35, 9.89, 3.83], [4.13, 10.76, 0.74], [11.87, 6.79, 9.55], [10.37, 1.07, 7.03], [3.96, 4.35, 9.24], [6.19, 10.69, 9.98], [0.7, 2.71, 4.71], [3.34, 7.01, 1.33], [0.24, 9.34, 7.08], [9.91, 9.76, 9.9], [6.67, 4.05, 6.3], [4.23, 9.86, 7.05], [3.95, 2.19, 0.01], [7.54, 0.33, 0.7], [6.75, 1.86, 9.55], [3.69, 4.2, 3.51], [9.97, 4.86, 6.77], [5.46, 7.15, 4.71], [0.45, 8.96, 0.58], [0.71, 3.19, 8.83], [0.28, 6.93, 4.21]], "O": [[5.48, 3.46, 10.75], [10.39, 5.75, 4.62], [0.46, 3.17, 2.42], [10.27, 10.75, 7.65], [0.97, 8.8, 9.36], [11.94, 1.01, 8.81], [1.77, 5.63, 9.02], [0.49, 7.0, 6.63], [4.38, 6.54, 8.35], [11.54, 2.56, 11.66], [2.38, 3.25, 10.69], [4.53, 11.46, 5.05], [10.94, 4.73, 8.97], [2.65, 3.13, 7.57], [1.74, 5.03, 4.63], [3.09, 4.58, 1.25], [1.66, 7.93, 2.61], [2.16, 10.78, 7.01], [11.58, 10.97, 11.29], [4.88, 6.87, 11.54], [5.81, 2.04, 5.06], [10.21, 8.0, 8.18], [10.74, 5.17, 12.03], [3.25, 11.95, 2.54], [2.73, 9.14, 0.02], [3.03, 2.02, 4.56], [7.72, 9.32, 8.89], [9.17, 0.82, 2.33], [4.87, 2.47, 2.23], [9.1, 2.07, 8.96], [8.31, 11.18, 5.17], [6.44, 10.23, 0.3], [10.51, 8.05, 11.47], [1.34, 6.71, 11.82], [7.66, 6.01, 5.22], [8.49, 5.51, 2.05], [8.3, 2.49, 11.81], [4.22, 9.62, 9.41], [8.43, 11.6, 10.68], [5.14, 6.07, 2.68], [10.36, 7.47, 2.35], [5.47, 0.1, 8.29], [3.36, 8.13, 5.58], [11.61, 3.18, 6.69], [5.46, 2.97, 7.95], [7.99, 4.88, 8.28], [5.64, 0.65, 11.38], [7.75, 8.27, 3.52], [2.74, 0.26, 11.77], [0.15, 9.24, 4.81], [8.72, 2.91, 5.84], [4.67, 5.16, 5.49], [4.58, 9.09, 2.67], [6.3, 9.03, 6.1], [0.66, 10.55, 2.26], [6.33, 0.13, 2.87], [8.13, 6.23, 11.47], [11.2, 0.92, 4.84]]}}, "density": {"method": "The volume that VASP's r²SCAN+rVV10 gave after the learned potential's quench.", "known_error": "It was 4% from the measured density (root mean square) in 45 oxide glasses and dense films.", "g_per_cm3": 6.21}, "thermal_conductivity": {"method": "Calculated by the harmonic theory of Allen and Feldman, in r²SCAN+rVV10 without spin, by our plane-wave PAW DFT code. That relaxed the cell's atoms again at its volume, to 0.003 eV/Å, and found its force constants by perturbation theory, at 500 eV and Γ. They were interpolated to 4×4×4 wavevectors, with the long-ranged forces of the Born charges. A mode's diffusivity sums its couplings to the others by the heat flux, and we gave that sum's delta function a Gaussian's standard deviation of 0.76 meV, which is four spacings of the lower half of the modes. The modes have Bose–Einstein statistics, and the structure is frozen at every temperature. Anharmonicity, the long free paths of sound waves, any electrons' heat and a film's interfaces are left out.", "known_error": "It usually reads low, and it failed its check on films. For about 55 bulk oxide glasses at room temperature, it gave a median 0.8 of the measured value, and 0.65 to 1.1 for eight in ten. About a quarter of those were measured as diffusivities, which we multiplied by our own heat capacities. For 19 oxide and nitride films the median was 0.8 too, but that range was 0.5 to 1.6, and it predicted the changes between one laboratory's films no better than assuming none. In–Zn and In–Ga–Zn oxides read 0.45 to 0.75, and no oxide of Hf or Zr could be checked. Other temperatures are nearly unchecked, and the cold values can be much lower still, as Si₃N₄'s was at 100 K.", "cautions": ["Some of these results are doubtful; see the notes after them."], "at_300_k_w_per_m_k": 0.683, "along_x_y_and_z_at_300_k_w_per_m_k": [0.659, 0.678, 0.712], "by_temperature_w_per_m_k": {"100 K": 0.428, "150 K": 0.542, "200 K": 0.612, "250 K": 0.655, "300 K": 0.683, "400 K": 0.714, "500 K": 0.731, "600 K": 0.74}, "notes_on_the_results": {"cautions": ["In this cell, some interpolated modes away from Γ are imaginary, and are left out."]}}, "dielectric_response": {"method": "Perturbation theory in r²SCAN+rVV10 by our DFT code, on a shifted 2×2×2 mesh, with the ions' part from the harmonic modes at Γ. One soft mode can dominate that part in a cell.", "known_error": "These weren't themselves checked against measurements. In 356 oxide cells both constants were a median 2% above those of a method in VASP, whose static constant erred by about 25% against measured oxides. That one was 1.6 to 1.8 times too high for five of nine films with much La or Zr, and only 0.4 to 0.6 of the four highest measured constants, those of Nb₂O₅, SrTa₂O₆, LaLuO₃ and a bismuth borate.", "electronic_dielectric_constant": 4.14, "static_dielectric_constant": 22.7, "mean_born_charges_e": {"Ba": 2.72, "Hf": 4.45, "La": 3.99, "O": -2.62}}, "run_times": ["r²SCAN+rVV10 relaxation, perturbation theory with a field and Allen–Feldman sums in our DFT code (98 atoms): 838 s on 16 vCPUs (AMD EPYC)."]}